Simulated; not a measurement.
{"formula": "Ba8AuN2", "space_group": "C2/c", "property": "plasma frequency and Fermi velocity", "method": {"name": "r²SCAN+rVV10", "program": "The DFT code and BoltzTraP2 26.3.1", "known_error": "In our tests on 28 metals, its plasma frequencies missed the measured ones by 13% in the median and were mostly too high, most of all in the magnets Fe and FeSn, at 1.7 and 2.6 times the measured."}, "notes": ["BoltzTraP2 interpolated the bands from 418 irreducible k-points. The sums over the Fermi surface are at 300 K, without spin–orbit coupling. The plasma frequency is Drude's, unscreened. All electrons are taken to have one mean free path λ, which isn't calculated. Correlations that make electrons heavier are left out.", "These are the figures of the magnetic order that is given, and can change much with that order."], "caution": "The crystal's structure or ground state is in some doubt; see the notes after the results.", "values": {"plasma_frequency_eV": 0.7, "rms_fermi_velocity_1e5_m_per_s": 1.51, "resistivity_times_mean_free_path_1e-16_ohm_m2": 163, "lowest_plasma_frequency_eV": 0.53, "highest_plasma_frequency_eV": 0.9, "resistivity_times_mean_free_path_along_best_axis_1e-16_ohm_m2": 107, "resistivity_times_mean_free_path_along_worst_axis_1e-16_ohm_m2": 258}, "structure": {"cell": {"a": 20.068, "b": 11.083, "c": 12.826, "beta": 129.77}, "sites": [["Ba", "8f", 0.0643, 0.1735, 0.1208], ["Ba", "8f", 0.1271, 0.2347, 0.7739], ["Ba", "8f", 0.1071, 0.4443, 0.4927], ["Ba", "8f", 0.1791, 0.0985, 0.5391], ["Au", "4e", 0, 0.977, 0.25], ["N", "8f", 0.0879, 0.2427, 0.5481]], "relaxed_in": "r²SCAN+rVV10", "starting_structure": "a calculated one from the Alexandria database"}, "ground_state": {"method": "r²SCAN+rVV10", "program": "dft", "energy_above_hull_meV_per_atom": null, "magnetic_order": "antiferromagnetic"}, "notes_on_the_results": {"notes": ["The plasma frequency is 0.90 eV at 3° from [10−1], 0.63 at 22° from the normal to the ab plane and 0.53 along b, with a root mean square of 0.70. On their own k-mesh, these sums have 0.42 states per eV and atom at the Fermi level.", "The resistivity times λ is 107 × 10⁻¹⁶ Ω m² at 4° from [10−1], 190 at 23° from the normal to the ab plane and 258 along b, with a harmonic mean of 163.", "The remaining notes are on the crystal's structure and ground state.", "The crystal's relaxation moved far from the starting structure.", "The spin density's absolute value adds up to 3.80 μB per formula unit, and the moments within atomic spheres, without their signs, to 0.14. Before it's relaxed, this state lies 18.1 meV per atom below the one without spin. Another pattern of the spins is too close in energy to rank, so the pattern is in doubt, and with it the bands near the Fermi level. DFT often gives a metal weak moments that the real one lacks, so this one's may not be real.", "A further run with spin–orbit coupling ended with markedly other moments than the ground state's, which may or may not be the coupling's doing.", "The energy above the hull has no value, since the competing phases weren't searched for spins that no one atom holds, which could lower them too. The crystal's state without spin lies at least 59 meV per atom above the hull, by our list of measured and predicted phases in the same method, and perhaps much more."]}, "run_times": {"this_property": ["r²SCAN+rVV10 single point with band energies, 7 runs (22 atoms, 128 k-points, spin-polarised): from 9.2 min (bands at 23 k-points) to 18 min (bands at 320 k-points) on 16 vCPUs (Intel Xeon), summing to 1.7 h.", "BoltzTraP2, band interpolation and Boltzmann transport, 4 runs (22 atoms, 20 bands): from 4 s (23 irreducible k-points) to 5 s (418 irreducible k-points) on 16 vCPUs (AMD EPYC), summing to 17 s.", "Together these used 27 vCPU-hours."]}}